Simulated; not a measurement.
{"material": "amorphous Si₀.₈Hf₀.₂O₂ on Ge₇Sn", "family": "amorphous insulators on silicon, germanium and other cubic channels", "design": {"channel": "Ge7Sn", "host": "Si", "guest": "Hf", "share": 0.2, "nitrogen": 0}, "what": "one periodic stack of amorphous Si₀.₈Hf₀.₂O₂ and Ge₇Sn(001), with two interfaces", "formula": "Hf10Sn12Ge76O116Si40", "method": "A stack is periodic, with two abrupt interfaces on Ge₇Sn(001), and has no native oxide, interlayer, hydrogen or fixed charge. The insulator has just enough extra anions to take the electrons of the faces' cut bonds. The channel is an unstrained, ordered cell of eight atoms, and not a random alloy. The insulator was melted and quenched between the faces by the learned potential PET-MAD, with every mass set to 25 u, under restraints that keep the channel whole, its back bonds free of anions, the anions apart and the film unpolarised. Then r²SCAN relaxed it for up to about eight steps at one k-point, with the channel's inner planes held, and lined up the two sides by the potentials at their atoms. The insulator's edges are medians over 6 cells of the glass alone, which PET-MAD quenched and r²SCAN relaxed. They are from PBE0 with 1/ε∞ of exact exchange, in one snapshot of PET-MAD's zero-point and 300 K vibrations. The channel's edges are HSE06's at r²SCAN's lattice, with the valence edge raised as spin–orbit coupling raises r²SCAN's. The code is our DFT code, but for the channel's lattice and spin–orbit shift and the glass's ε∞, which are VASP's.", "check_against_measurements": {"summary": "This method failed its check, against internal photoemission from one group on 12 channels and photoemission from seven groups on silicon. Between channels, a change in the insulator's conduction edge over the channel's valence edge was 0.68 eV off (root mean square), where 0.5 was allowed and predicting no change gives 0.70. A change of insulator was 0.69 eV off for electrons, against 0.64, and 0.87 for holes, against 0.92. Without silica, both were about twice as far off as predicting no change. Against internal photoemission, the conduction edges of insulators other than silica lay 0.5 eV too low on silicon, on average, and 0.5 eV too high on germanium. Barriers for holes were 0.7 eV too high on average, and Al₂O₃'s and HfO₂'s on silicon 0.9 to 2.3 eV too high. Nine of the alloy channels weren't compared, SiGe among them. The channel's gap, which the barrier for electrons subtracts, is unchecked, as are the density, the permittivity and the bonds.", "properties": {}}, "caveats": ["The potential feels no long-range field, and it sets where the ions near the interface end up, and so the interface's dipole. Melting eight pairs again in r²SCAN moved their mean barriers by up to 0.7 eV, and the standard errors leave that out.", "A stack has a gap if r²SCAN gives it over 0.3 eV at its one k-point. The others are averaged in, and the mean is unsound if they are the majority.", "By our own rule, a cell is partly crystallised if its cations' strongest Bragg peak is over half a perfect crystal's. Glassy ones have 0.15 to 0.4 of it, and some lie between.", "The hybrid's gaps of these glasses can miss those of real films by about 2 eV either way. Silica's is 9.9 eV against a measured 8.9 (Afanas'ev and Stesmans, 2000)."], "caution": "Some of these results are doubtful; see the notes after them.", "this_stack": {"electron_barrier_ev": 5.295, "hole_barrier_ev": 3.642, "r2scan_gap_at_one_k_point_ev": 0.562}, "mean_of_all_stacks": {"electron_barrier_ev": 4.623, "hole_barrier_ev": 4.314, "percent_with_a_gap": 90.0}, "partly_crystallised": false, "strongest_bragg_peak_of_the_cations": 0.184, "mean_atom_of_the_channel_faces": {"bonds_to_insulator_anions": 2.0, "bonds_to_insulator_cations": 0.0, "bonds_along_the_face": 0.0, "share_with_under_four_bonds": 0.062}, "largest_force_left_ev_angstrom": 0.085, "quench_ps": 13.8, "structure_from_learned_potential": {"lattice_angstrom": [[11.592, 0.0, 0.0], [0.0, 11.592, 0.0], [0.0, 0.0, 35.271]], "sites_fractional": [["Ge", 0.9997, 0.9804, 0.4126], ["Ge", 0.2625, 0.2528, 0.4034], ["Ge", 0.0085, 0.4729, 0.4145], ["Ge", 0.2707, 0.768, 0.4071], ["Ge", 0.4823, 0.9578, 0.4363], ["Ge", 0.7703, 0.2984, 0.4152], ["Ge", 0.4748, 0.451, 0.408], ["Ge", 0.7904, 0.7738, 0.4187], ["Ge", 0.129, 0.3711, 0.3666], ["Sn", 0.4016, 0.096, 0.3754], ["Ge", 0.1293, 0.8764, 0.3682], ["Sn", 0.3896, 0.6222, 0.3686], ["Ge", 0.6288, 0.3715, 0.3673], ["Sn", 0.8713, 0.1295, 0.3761], ["Ge", 0.6221, 0.8794, 0.3786], ["Sn", 0.8864, 0.6215, 0.3737], ["Ge", 0.9991, 0.2509, 0.3291], ["Ge", 0.2519, 0.0004, 0.329], ["Ge", 0.0052, 0.7527, 0.3286], ["Ge", 0.2479, 0.4995, 0.328], ["Ge", 0.5025, 0.2457, 0.3291], ["Ge", 0.7438, 0.9963, 0.3323], ["Ge", 0.5164, 0.7594, 0.3295], ["Ge", 0.7494, 0.5014, 0.3291], ["Ge", 0.125, 0.125, 0.2889], ["Ge", 0.375, 0.375, 0.2889], ["Ge", 0.125, 0.625, 0.2889], ["Ge", 0.375, 0.875, 0.2889], ["Ge", 0.625, 0.125, 0.2889], ["Ge", 0.875, 0.375, 0.2889], ["Ge", 0.625, 0.625, 0.2889], ["Ge", 0.875, 0.875, 0.2889], ["Ge", 0.0041, 0.9959, 0.2492], ["Ge", 0.2459, 0.2541, 0.2492], ["Ge", 0.0041, 0.4959, 0.2492], ["Ge", 0.2459, 0.7541, 0.2492], ["Ge", 0.5041, 0.9959, 0.2492], ["Ge", 0.7459, 0.2541, 0.2492], ["Ge", 0.5041, 0.4959, 0.2492], ["Ge", 0.7459, 0.7541, 0.2492], ["Ge", 0.125, 0.375, 0.2068], ["Sn", 0.375, 0.125, 0.2068], ["Ge", 0.125, 0.875, 0.2068], ["Sn", 0.375, 0.625, 0.2068], ["Ge", 0.625, 0.375, 0.2068], ["Sn", 0.875, 0.125, 0.2068], ["Ge", 0.625, 0.875, 0.2068], ["Sn", 0.875, 0.625, 0.2068], ["Ge", 0.0041, 0.2541, 0.1643], ["Ge", 0.2459, 0.9959, 0.1643], ["Ge", 0.0041, 0.7541, 0.1643], ["Ge", 0.2459, 0.4959, 0.1643], ["Ge", 0.5041, 0.2541, 0.1643], ["Ge", 0.7459, 0.9959, 0.1643], ["Ge", 0.5041, 0.7541, 0.1643], ["Ge", 0.7459, 0.4959, 0.1643], ["Ge", 0.125, 0.125, 0.1246], ["Ge", 0.375, 0.375, 0.1246], ["Ge", 0.125, 0.625, 0.1246], ["Ge", 0.375, 0.875, 0.1246], ["Ge", 0.625, 0.125, 0.1246], ["Ge", 0.875, 0.375, 0.1246], ["Ge", 0.625, 0.625, 0.1246], ["Ge", 0.875, 0.875, 0.1246], ["Ge", 0.0109, 0.994, 0.0837], ["Ge", 0.2439, 0.2552, 0.0823], ["Ge", 0.0095, 0.4959, 0.0816], ["Ge", 0.2411, 0.7556, 0.0829], ["Ge", 0.5035, 0.0007, 0.0867], ["Ge", 0.7481, 0.2541, 0.0852], ["Ge", 0.5073, 0.5003, 0.0851], ["Ge", 0.7453, 0.7519, 0.0856], ["Ge", 0.1262, 0.372, 0.0357], ["Sn", 0.3845, 0.1289, 0.042], ["Ge", 0.124, 0.8757, 0.0366], ["Sn", 0.3797, 0.6316, 0.0425], ["Ge", 0.6411, 0.3889, 0.0446], ["Sn", 0.8814, 0.1271, 0.0433], ["Ge", 0.6224, 0.8778, 0.0476], ["Sn", 0.8829, 0.6383, 0.0414], ["Ge", 0.9682, 0.2747, 0.9927], ["Ge", 0.2771, 0.9808, 0.9993], ["Ge", 0.9662, 0.7886, 0.9923], ["Ge", 0.2862, 0.4759, 0.9997], ["Ge", 0.5043, 0.2845, 0.0056], ["Ge", 0.7589, 0.9756, 0.0065], ["Ge", 0.4857, 0.7911, 0.0031], ["Ge", 0.7782, 0.491, 0.9984], ["O", 0.0443, 0.194, 0.5024], ["O", 0.8827, 0.5606, 0.763], ["O", 0.0693, 0.6902, 0.6518], ["O", 0.6859, 0.7105, 0.9053], ["Si", 0.199, 0.3217, 0.6587], ["O", 0.3955, 0.8817, 0.539], ["O", 0.0767, 0.9361, 0.7516], ["O", 0.2088, 0.3353, 0.5429], ["Si", 0.1347, 0.1295, 0.4754], ["O", 0.9583, 0.1258, 0.7388], ["O", 0.6924, 0.6896, 0.6042], ["O", 0.5669, 0.7097, 0.6643], ["O", 0.8649, 0.3458, 0.7876], ["Hf", 0.2256, 0.6761, 0.6312], ["O", 0.9407, 0.1637, 0.6643], ["Si", 0.6095, 0.4619, 0.8305], ["Si", 0.2607, 0.138, 0.7172], ["O", 0.9329, 0.9459, 0.6966], ["O", 0.3677, 0.7484, 0.8111], ["O", 0.0755, 0.7155, 0.4921], ["O", 0.7106, 0.8775, 0.842], ["Si", 0.8133, 0.5414, 0.7235], ["O", 0.2387, 0.5453, 0.5981], ["O", 0.9018, 0.4105, 0.9816], ["O", 0.1861, 0.733, 0.7686], ["O", 0.5221, 0.7659, 0.8612], ["O", 0.2986, 0.0187, 0.6932], ["O", 0.9337, 0.5145, 0.8339], ["O", 0.3826, 0.8835, 0.9799], ["Si", 0.7434, 0.3476, 0.7639], ["O", 0.1952, 0.6172, 0.8256], ["O", 0.0692, 0.5073, 0.4589], ["Si", 0.7697, 0.3423, 0.5806], ["O", 0.6672, 0.0498, 0.9743], ["O", 0.1954, 0.4246, 0.8685], ["O", 0.3619, 0.8602, 0.4338], ["O", 0.6556, 0.4293, 0.7881], ["O", 0.282, 0.5452, 0.955], ["O", 0.2278, 0.2402, 0.9131], ["O", 0.8964, 0.5735, 0.6877], ["O", 0.2641, 0.2752, 0.6206], ["O", 0.2446, 0.0768, 0.4981], ["O", 0.2133, 0.0625, 0.9621], ["O", 0.8616, 0.6047, 0.5309], ["Si", 0.628, 0.1407, 0.7852], ["Hf", 0.2552, 0.9774, 0.5427], ["O", 0.5854, 0.259, 0.9637], ["O", 0.8966, 0.8795, 0.4288], ["O", 0.7738, 0.407, 0.7231], ["O", 0.6104, 0.0099, 0.7719], ["O", 0.3489, 0.2586, 0.8501], ["O", 0.7175, 0.5037, 0.857], ["O", 0.6929, 0.6147, 0.7208], ["Si", 0.6393, 0.8178, 0.8788], ["O", 0.6946, 0.298, 0.4584], ["Si", 0.8512, 0.4943, 0.8704], ["Si", 0.1526, 0.611, 0.4753], ["Si", 0.485, 0.2291, 0.8419], ["O", 0.1057, 0.0557, 0.896], ["O", 0.3258, 0.6395, 0.6733], ["O", 0.107, 0.8993, 0.5368], ["Hf", 0.8882, 0.209, 0.9067], ["Hf", 0.0349, 0.302, 0.5463], ["O", 0.856, 0.3269, 0.5462], ["O", 0.894, 0.82, 0.5187], ["O", 0.1881, 0.1273, 0.7559], ["O", 0.4515, 0.6624, 0.5583], ["O", 0.5916, 0.7435, 0.9711], ["O", 0.0356, 0.0635, 0.8106], ["O", 0.6908, 0.8947, 0.6471], ["Si", 0.9414, 0.4631, 0.7915], ["O", 0.9904, 0.7458, 0.7203], ["O", 0.712, 0.1762, 0.9088], ["O", 0.429, 0.2149, 0.5717], ["O", 0.3974, 0.1829, 0.7152], ["O", 0.6545, 0.4779, 0.5104], ["Si", 0.3787, 0.5325, 0.9211], ["Hf", 0.6045, 0.5852, 0.5499], ["O", 0.4995, 0.5085, 0.691], ["Si", 0.9643, 0.2618, 0.6328], ["O", 0.6284, 0.9307, 0.9045], ["O", 0.5332, 0.4623, 0.4534], ["O", 0.896, 0.5809, 0.6067], ["O", 0.2116, 0.6633, 0.4372], ["O", 0.5557, 0.3487, 0.8501], ["O", 0.5335, 0.2881, 0.5083], ["O", 0.8903, 0.3843, 0.4277], ["O", 0.1763, 0.2199, 0.4427], ["O", 0.2679, 0.0705, 0.5879], ["O", 0.6447, 0.2809, 0.5749], ["O", 0.3565, 0.3629, 0.4197], ["O", 0.8676, 0.8689, 0.7688], ["Si", 0.9846, 0.6967, 0.9039], ["O", 0.7863, 0.7022, 0.463], ["Si", 0.6732, 0.9595, 0.6891], ["Si", 0.6895, 0.1728, 0.9544], ["Hf", 0.1821, 0.5639, 0.7612], ["O", 0.1652, 0.8558, 0.8349], ["O", 0.5306, 0.1213, 0.8659], ["Hf", 0.2895, 0.4752, 0.5513], ["O", 0.6735, 0.722, 0.5255], ["O", 0.3858, 0.399, 0.9079], ["O", 0.0357, 0.7042, 0.5652], ["O", 0.6882, 0.8617, 0.7203], ["O", 0.5053, 0.5798, 0.9297], ["O", 0.0743, 0.0191, 0.4536], ["Si", 0.0183, 0.6436, 0.6915], ["Si", 0.8977, 0.0816, 0.6989], ["O", 0.2976, 0.7935, 0.5972], ["O", 0.5228, 0.8345, 0.6011], ["O", 0.0035, 0.7279, 0.9489], ["O", 0.8788, 0.3645, 0.8866], ["Si", 0.2284, 0.7554, 0.8115], ["O", 0.3225, 0.6051, 0.8864], ["Si", 0.0622, 0.0684, 0.7659], ["O", 0.0317, 0.2062, 0.9463], ["O", 0.2454, 0.5643, 0.5054], ["Hf", 0.6899, 0.0499, 0.8677], ["O", 0.6874, 0.2251, 0.7538], ["O", 0.4692, 0.4362, 0.5587], ["Si", 0.1993, 0.5657, 0.8686], ["O", 0.5411, 0.0073, 0.6889], ["O", 0.71, 0.5465, 0.9577], ["Si", 0.3591, 0.5204, 0.6954], ["O", 0.8239, 0.2126, 0.9628], ["O", 0.6985, 0.5281, 0.6551], ["Si", 0.4184, 0.7921, 0.5734], ["Si", 0.6245, 0.6448, 0.9402], ["Si", 0.496, 0.7025, 0.8213], ["O", 0.8805, 0.0679, 0.8757], ["Si", 0.5208, 0.303, 0.5543], ["Hf", 0.6958, 0.8649, 0.7768], ["Si", 0.3455, 0.1712, 0.6061], ["O", 0.7191, 0.1347, 0.8198], ["O", 0.0742, 0.4461, 0.7812], ["O", 0.8387, 0.3226, 0.6207], ["O", 0.4268, 0.1257, 0.6401], ["O", 0.858, 0.8912, 0.9793], ["O", 0.3956, 0.375, 0.9877], ["O", 0.5049, 0.1988, 0.7973], ["Si", 0.0293, 0.7895, 0.5283], ["O", 0.0171, 0.2131, 0.5933], ["O", 0.7574, 0.0717, 0.6939], ["Si", 0.2893, 0.3293, 0.884], ["O", 0.586, 0.7407, 0.789], ["O", 0.3306, 0.5163, 0.74], ["O", 0.0361, 0.4772, 0.5553], ["Si", 0.1516, 0.1367, 0.9295], ["O", 0.1003, 0.6273, 0.8923], ["Si", 0.7627, 0.5717, 0.618], ["Si", 0.6088, 0.5915, 0.685], ["Si", 0.6061, 0.3797, 0.4823], ["O", 0.2844, 0.4215, 0.6736], ["Si", 0.9587, 0.586, 0.5647], ["Si", 0.6181, 0.7884, 0.6305], ["Si", 0.8032, 0.7158, 0.5088], ["Hf", 0.0353, 0.9589, 0.8559], ["O", 0.0644, 0.3531, 0.648], ["O", 0.968, 0.8143, 0.88], ["O", 0.1855, 0.2214, 0.69], ["O", 0.8849, 0.598, 0.8992], ["O", 0.7149, 0.4812, 0.5848], ["O", 0.1118, 0.5611, 0.7111], ["Si", 0.4259, 0.0793, 0.6837], ["O", 0.512, 0.5626, 0.827], ["Si", 0.9633, 0.8718, 0.7353]]}, "structure_after_r2scan": {"lattice_angstrom": [[11.592, 0.0, 0.0], [0.0, 11.592, 0.0], [0.0, 0.0, 35.271]], "sites_fractional": [["Ge", 0.9923, 0.9793, 0.4121], ["Ge", 0.254, 0.2528, 0.4062], ["Ge", 0.9917, 0.4704, 0.4157], ["Ge", 0.2555, 0.7675, 0.4088], ["Ge", 0.4641, 0.9544, 0.4403], ["Ge", 0.7572, 0.2944, 0.4145], ["Ge", 0.4705, 0.4534, 0.4074], ["Ge", 0.7826, 0.7789, 0.4194], ["Ge", 0.1196, 0.3708, 0.3674], ["Sn", 0.398, 0.0959, 0.3762], ["Ge", 0.123, 0.8776, 0.3681], ["Sn", 0.3808, 0.6263, 0.3707], ["Ge", 0.6227, 0.3725, 0.3666], ["Sn", 0.8653, 0.1292, 0.3764], ["Ge", 0.6141, 0.8845, 0.3771], ["Sn", 0.8795, 0.6247, 0.3732], ["Ge", 0.9956, 0.2488, 0.3291], ["Ge", 0.2503, 0.9997, 0.3292], ["Ge", 0.0037, 0.7523, 0.3284], ["Ge", 0.2453, 0.498, 0.3291], ["Ge", 0.4999, 0.2434, 0.3292], ["Ge", 0.7416, 0.995, 0.3318], ["Ge", 0.5121, 0.757, 0.3299], ["Ge", 0.7462, 0.5002, 0.3289], ["Ge", 0.125, 0.125, 0.2889], ["Ge", 0.375, 0.375, 0.2889], ["Ge", 0.125, 0.625, 0.2889], ["Ge", 0.375, 0.875, 0.2889], ["Ge", 0.625, 0.125, 0.2889], ["Ge", 0.875, 0.375, 0.2889], ["Ge", 0.625, 0.625, 0.2889], ["Ge", 0.875, 0.875, 0.2889], ["Ge", 0.0041, 0.9959, 0.2492], ["Ge", 0.2459, 0.2541, 0.2492], ["Ge", 0.0041, 0.4959, 0.2492], ["Ge", 0.2459, 0.7541, 0.2492], ["Ge", 0.5041, 0.9959, 0.2492], ["Ge", 0.7459, 0.2541, 0.2492], ["Ge", 0.5041, 0.4959, 0.2492], ["Ge", 0.7459, 0.7541, 0.2492], ["Ge", 0.125, 0.375, 0.2068], ["Sn", 0.375, 0.125, 0.2068], ["Ge", 0.125, 0.875, 0.2068], ["Sn", 0.375, 0.625, 0.2068], ["Ge", 0.625, 0.375, 0.2068], ["Sn", 0.875, 0.125, 0.2068], ["Ge", 0.625, 0.875, 0.2068], ["Sn", 0.875, 0.625, 0.2068], ["Ge", 0.0041, 0.2541, 0.1643], ["Ge", 0.2459, 0.9959, 0.1643], ["Ge", 0.0041, 0.7541, 0.1643], ["Ge", 0.2459, 0.4959, 0.1643], ["Ge", 0.5041, 0.2541, 0.1643], ["Ge", 0.7459, 0.9959, 0.1643], ["Ge", 0.5041, 0.7541, 0.1643], ["Ge", 0.7459, 0.4959, 0.1643], ["Ge", 0.125, 0.125, 0.1246], ["Ge", 0.375, 0.375, 0.1246], ["Ge", 0.125, 0.625, 0.1246], ["Ge", 0.375, 0.875, 0.1246], ["Ge", 0.625, 0.125, 0.1246], ["Ge", 0.875, 0.375, 0.1246], ["Ge", 0.625, 0.625, 0.1246], ["Ge", 0.875, 0.875, 0.1246], ["Ge", 0.0109, 0.993, 0.0838], ["Ge", 0.2419, 0.2544, 0.0821], ["Ge", 0.008, 0.4953, 0.0817], ["Ge", 0.2404, 0.7538, 0.0832], ["Ge", 0.5005, 0.0019, 0.0866], ["Ge", 0.7469, 0.2543, 0.0861], ["Ge", 0.5057, 0.5011, 0.0855], ["Ge", 0.7432, 0.7524, 0.0863], ["Ge", 0.1164, 0.3646, 0.0355], ["Sn", 0.3769, 0.1238, 0.0401], ["Ge", 0.1186, 0.8688, 0.0367], ["Sn", 0.3751, 0.6269, 0.0421], ["Ge", 0.6341, 0.3832, 0.0456], ["Sn", 0.8762, 0.1234, 0.0446], ["Ge", 0.6163, 0.8743, 0.0483], ["Sn", 0.8722, 0.631, 0.0417], ["Ge", 0.9505, 0.267, 0.9927], ["Ge", 0.2669, 0.9732, 0.9987], ["Ge", 0.9538, 0.7802, 0.9934], ["Ge", 0.2785, 0.4675, 0.0022], ["Ge", 0.5013, 0.2781, 0.006], ["Ge", 0.7521, 0.9749, 0.0083], ["Ge", 0.4814, 0.7857, 0.0034], ["Ge", 0.7634, 0.4866, 0.9993], ["O", 0.0261, 0.1881, 0.5003], ["O", 0.8543, 0.5358, 0.7615], ["O", 0.0386, 0.6699, 0.6504], ["O", 0.6654, 0.6946, 0.9031], ["Si", 0.17, 0.3083, 0.6575], ["O", 0.3702, 0.8654, 0.5356], ["O", 0.0452, 0.9125, 0.7486], ["O", 0.1831, 0.3354, 0.5416], ["Si", 0.1269, 0.1273, 0.4767], ["O", 0.9294, 0.1033, 0.736], ["O", 0.6572, 0.6691, 0.6013], ["O", 0.5394, 0.6943, 0.6628], ["O", 0.8377, 0.3216, 0.7856], ["Hf", 0.1929, 0.6652, 0.628], ["O", 0.9147, 0.1432, 0.6611], ["Si", 0.5898, 0.4447, 0.8307], ["Si", 0.2329, 0.1213, 0.7151], ["O", 0.9027, 0.9254, 0.6933], ["O", 0.3395, 0.7254, 0.8116], ["O", 0.044, 0.7137, 0.4926], ["O", 0.685, 0.8611, 0.8398], ["Si", 0.7841, 0.5185, 0.7219], ["O", 0.2128, 0.5317, 0.5969], ["O", 0.8887, 0.4062, 0.9851], ["O", 0.1523, 0.713, 0.7702], ["O", 0.4969, 0.7519, 0.8604], ["O", 0.2696, 0.0075, 0.6886], ["O", 0.9114, 0.4891, 0.832], ["O", 0.375, 0.8763, 0.981], ["Si", 0.7142, 0.3267, 0.7628], ["O", 0.1685, 0.598, 0.8277], ["O", 0.0491, 0.5057, 0.4601], ["Si", 0.7437, 0.3242, 0.5783], ["O", 0.6605, 0.0468, 0.9754], ["O", 0.1767, 0.4102, 0.8735], ["O", 0.3448, 0.8599, 0.4364], ["O", 0.6321, 0.4113, 0.7882], ["O", 0.267, 0.5332, 0.9571], ["O", 0.2247, 0.2254, 0.9175], ["O", 0.8682, 0.5471, 0.6861], ["O", 0.2351, 0.2594, 0.6199], ["O", 0.2263, 0.0679, 0.5025], ["O", 0.1897, 0.0361, 0.9595], ["O", 0.8278, 0.5994, 0.5312], ["Si", 0.5947, 0.1194, 0.7839], ["Hf", 0.2296, 0.9594, 0.5447], ["O", 0.5856, 0.2579, 0.9642], ["O", 0.8914, 0.8792, 0.4312], ["O", 0.7416, 0.3851, 0.7218], ["O", 0.5723, 0.9908, 0.7692], ["O", 0.3288, 0.2457, 0.8525], ["O", 0.699, 0.4797, 0.8578], ["O", 0.665, 0.5948, 0.7193], ["Si", 0.6165, 0.8018, 0.8768], ["O", 0.6768, 0.284, 0.4569], ["Si", 0.8341, 0.4717, 0.8696], ["Si", 0.1274, 0.6139, 0.4761], ["Si", 0.4638, 0.2135, 0.8434], ["O", 0.0648, 0.0704, 0.8958], ["O", 0.2933, 0.6292, 0.6702], ["O", 0.0746, 0.8946, 0.5384], ["Hf", 0.887, 0.1851, 0.9049], ["Hf", 0.0098, 0.2952, 0.5445], ["O", 0.8302, 0.3093, 0.544], ["O", 0.8608, 0.8152, 0.5203], ["O", 0.1594, 0.1023, 0.7534], ["O", 0.4219, 0.6434, 0.556], ["O", 0.5876, 0.7373, 0.9716], ["O", 0.0093, 0.04, 0.8082], ["O", 0.6607, 0.8768, 0.6439], ["Si", 0.9155, 0.4383, 0.7893], ["O", 0.9506, 0.7239, 0.7183], ["O", 0.7073, 0.1588, 0.9084], ["O", 0.4009, 0.2049, 0.5701], ["O", 0.3706, 0.1624, 0.7157], ["O", 0.6391, 0.4587, 0.511], ["Si", 0.3622, 0.5235, 0.9226], ["Hf", 0.58, 0.5698, 0.548], ["O", 0.4679, 0.4958, 0.6888], ["Si", 0.9383, 0.2447, 0.6304], ["O", 0.6085, 0.9131, 0.9034], ["O", 0.5212, 0.4553, 0.4539], ["O", 0.8644, 0.5714, 0.6065], ["O", 0.186, 0.6678, 0.4382], ["O", 0.5348, 0.3325, 0.8504], ["O", 0.5113, 0.274, 0.506], ["O", 0.874, 0.3825, 0.4287], ["O", 0.1846, 0.2251, 0.449], ["O", 0.2498, 0.0516, 0.5896], ["O", 0.6187, 0.2623, 0.5729], ["O", 0.3481, 0.3677, 0.4162], ["O", 0.8352, 0.8546, 0.7663], ["Si", 0.9628, 0.6807, 0.9044], ["O", 0.7644, 0.7024, 0.4623], ["Si", 0.6431, 0.9415, 0.686], ["Si", 0.6846, 0.167, 0.9536], ["Hf", 0.1533, 0.5452, 0.7604], ["O", 0.1403, 0.8391, 0.836], ["O", 0.5126, 0.1106, 0.869], ["Hf", 0.27, 0.4711, 0.5496], ["O", 0.6399, 0.7107, 0.5229], ["O", 0.3734, 0.3899, 0.9097], ["O", 0.0039, 0.6964, 0.5654], ["O", 0.6578, 0.8443, 0.7175], ["O", 0.4858, 0.5751, 0.9334], ["O", 0.078, 0.0209, 0.4503], ["Si", 0.9868, 0.6228, 0.6899], ["Si", 0.8692, 0.0615, 0.6955], ["O", 0.2645, 0.7811, 0.5919], ["O", 0.4886, 0.8155, 0.5993], ["O", 0.9716, 0.7096, 0.9502], ["O", 0.8675, 0.3426, 0.8868], ["Si", 0.1999, 0.7355, 0.8123], ["O", 0.3033, 0.593, 0.8878], ["Si", 0.0331, 0.0447, 0.7627], ["O", 0.0241, 0.2056, 0.949], ["O", 0.2198, 0.5692, 0.5064], ["Hf", 0.6695, 0.0338, 0.8673], ["O", 0.6533, 0.2063, 0.7533], ["O", 0.4484, 0.4232, 0.5564], ["Si", 0.1791, 0.5516, 0.8711], ["O", 0.5108, 0.9882, 0.6864], ["O", 0.695, 0.5375, 0.958], ["Si", 0.3277, 0.5108, 0.6927], ["O", 0.8205, 0.2041, 0.9613], ["O", 0.6676, 0.5111, 0.6534], ["Si", 0.3887, 0.7741, 0.5697], ["Si", 0.6097, 0.6358, 0.9402], ["Si", 0.4703, 0.6851, 0.821], ["O", 0.8582, 0.0438, 0.8731], ["Si", 0.4961, 0.2884, 0.552], ["Hf", 0.6635, 0.8494, 0.774], ["Si", 0.3219, 0.1599, 0.6055], ["O", 0.6891, 0.1076, 0.8174], ["O", 0.0487, 0.4221, 0.7793], ["O", 0.8119, 0.3036, 0.6186], ["O", 0.4069, 0.1232, 0.6398], ["O", 0.8532, 0.8913, 0.9818], ["O", 0.3902, 0.3689, 0.9903], ["O", 0.4754, 0.1779, 0.7991], ["Si", 0.9968, 0.7853, 0.5293], ["O", 0.9952, 0.2021, 0.5908], ["O", 0.7285, 0.0531, 0.6911], ["Si", 0.2758, 0.3179, 0.8871], ["O", 0.5564, 0.7243, 0.7877], ["O", 0.3024, 0.5082, 0.7377], ["O", 0.0006, 0.4683, 0.555], ["Si", 0.1352, 0.1294, 0.9309], ["O", 0.0831, 0.6154, 0.8956], ["Si", 0.7316, 0.5537, 0.6162], ["Si", 0.5797, 0.5755, 0.6834], ["Si", 0.5898, 0.3653, 0.4815], ["O", 0.2534, 0.4106, 0.6717], ["Si", 0.9265, 0.5786, 0.5644], ["Si", 0.5865, 0.7705, 0.6278], ["Si", 0.7724, 0.711, 0.5087], ["Hf", 0.0097, 0.9466, 0.8555], ["O", 0.0345, 0.3369, 0.6473], ["O", 0.9486, 0.8012, 0.8816], ["O", 0.1594, 0.2121, 0.6903], ["O", 0.8678, 0.5783, 0.8975], ["O", 0.6891, 0.4623, 0.5832], ["O", 0.0821, 0.5459, 0.7109], ["Si", 0.3994, 0.0663, 0.6818], ["O", 0.4939, 0.547, 0.8285], ["Si", 0.9293, 0.8519, 0.7324]]}, "definitions": "The barrier for holes is the channel's valence edge less the insulator's, and that for electrons is the insulator's conduction edge less the channel's. By our own rule, the glass's valence edge passes over one filled level for every 20 anions, which in oxides usually puts it 0.2 to 0.7 eV under the highest, and with nitrogen can put it further. Its conduction edge passes over up to as many empty levels that are spread over fewer than ten atoms.", "notes_on_the_results": {"caveats": ["The channel has next to no gap in this calculation, and any that the real one has would lower the barrier for electrons."]}, "run_times": ["r²SCAN and HSE06 on the channel's crystal in our DFT code (8 atoms): 55 s on 16 vCPUs (Intel Xeon).", "melt, quench and vibrations of the glass with PET-MAD, 6 runs (105 atoms): 878 to 936 s each on 4 vCPUs (Intel Xeon).", "r²SCAN relaxation of the glass in our DFT code, 6 runs (105 atoms): 92 to 231 s each on 16 vCPUs (AMD EPYC, Intel Xeon).", "levels of the glass in our DFT code, once with HSE06 and twice with dielectric-dependent PBE0, 6 runs (105 atoms): 227 to 608 s each on 16 vCPUs (AMD EPYC, Intel Xeon).", "melt and quench of the insulator on the channel with PET-MAD, 10 runs (254 atoms): 871 to 1,329 s each on 16 vCPUs (AMD EPYC, Intel Xeon).", "r²SCAN relaxation of the stack in our DFT code, 10 runs (254 atoms): 253 to 1,025 s each on 16 vCPUs (AMD EPYC, Intel Xeon)."]}